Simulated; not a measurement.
{"formula": "PtCu2Au", "space_group": "P4/mmm", "property": "Mössbauer parameters", "of": {"nucleus": "197Au"}, "method": {"name": "r²SCAN", "program": "dft", "known_error": "Those of linear gold(I) were 11 to 38% too small, and those of square-planar gold(III) up to 1.9 mm/s off, most of all where the measured one is near zero."}, "notes": ["Spin–orbit coupling is left out, which can move the gradients at and beside Pt and Au. In our tests it moved some heavy elements' by next to nothing, and Bi's in Bi₂Se₃ by over half."], "structure": {"cell": {"a": 2.811, "c": 7.064}, "sites": [["Pt", "1a", 0, 0, 0], ["Cu", "2h", 0.5, 0.5, 0.2416], ["Au", "1b", 0, 0, 0.5]], "relaxed_in": "r²SCAN", "starting_structure": "a calculated one from the Alexandria database"}, "values": {"sites": {"Au": {"isomer_shift_mm_per_s": null, "quadrupole_splitting_mm_per_s": 0.77, "Vzz_1e21_V_per_m2": 7.29, "asymmetry": 0, "Vzz_axis": "along c"}}}, "ground_state": {"method": "r²SCAN", "program": "dft", "energy_above_hull_meV_per_atom": 0, "magnetic_order": "none"}, "notes_on_the_results": {"notes": ["The parameters are for atoms at rest. Velocities are for the γ ray of 77.3 keV. The splitting has the sign of eQVzz, for the ground level's tabulated quadrupole moment Q of +547 mb (Stone, IAEA, INDC(NDS)-0833, 2021).", "At Au the isomer shift comes out as +1.18 mm/s.", "By Löwdin's projections in the DFT code, Au's d orbitals hold 9.75 electrons, and dxy + dx²−y² − (dxz + dyz)/2 − dz² is −0.02, with z along the axis of Vzz. These counts move charge from anions to cations, so they compare only between sites with like neighbours, and to about 0.03 electron. A positive imbalance makes Vzz more positive, but uneven p orbitals, which aren't counted, often outweigh it.", "The isomer shift is against a source in Pt, from the density at the nucleus by a straight line that is fitted to the measured shifts of 12 sites. It misses those by nearly a fifth of their range, so the shift isn't given as a value."]}, "run_times": {"this_property": ["r²SCAN single point with electric field gradients (4 atoms, 17,248 k-points): 53 s on 4 vCPUs (Intel Xeon).", "r²SCAN single point with electric field gradients on a coarser k-mesh as a check (4 atoms, 7,056 k-points): 62 s on 4 vCPUs (Intel Xeon).", "r²SCAN single point (4 atoms, 3,888 k-points): 31 s on 4 vCPUs (AMD EPYC).", "Together these used 9.7 vCPU-minutes."]}}